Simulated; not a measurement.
{"formula": "Cs2W3O9(TeO3)", "space_group": "P6_3", "property": "the elastic constants, and the bulk, shear and Young's moduli", "method": {"name": "small strains, starting from the crystal as relaxed in revPBE+D3", "program": "our DFT code", "run_in": "revPBE+D3", "as_run": ["Our DFT code strained the relaxed crystal, in revPBE+D3."], "by_quantity": ["bulk modulus: revPBE+D3, Hill's mean"], "in_general": "The cell is strained slightly along each independent direction, its atoms are relaxed, and the elastic constants are read from the stresses, in the ground state's own method and magnetic order. The moduli are Hill's means for a dense polycrystal at 0 K. They say how a perfect crystal gives at first, and nothing of when it yields or breaks. Our DFT code, VASP or ABINIT gives the forces and stresses, and our own scripts fit the constants to them. Outside our DFT code they also relax the atoms, and they correct VASP's stress for its cutoff."}, "notes": ["Our DFT code strained the relaxed crystal, in revPBE+D3."], "caution": "Some of these results are doubtful; see the notes after them.", "structure": {"cell": {"a": 7.4, "c": 12.614}, "sites": [["Cs", "2b", "1/3", "2/3", 0], ["Cs", "2b", "1/3", "2/3", 0.3607], ["W", "6c", 0.146, 0.3378, 0.6681], ["Te", "2a", 0, 0, 0.4325], ["O", "6c", 0.0896, 0.5478, 0.6326], ["O", "6c", 0.1219, 0.248, 0.1762], ["O", "6c", 0.1272, 0.8635, 0.5036], ["O", "6c", 0.1926, 0.3838, 0.8049]], "relaxed_in": "revPBE+D3", "starting_structure": "a measured one from the Crystallography Open Database"}, "values": {"bulk_modulus_in_GPa": 49, "shear_modulus_in_GPa": 28, "Young's_modulus_in_GPa": 70}, "notes_on_the_results": {"notes": ["Elastic constants in GPa (atoms relaxed under strains of about 1%, x along a and y in the plane of a and b): C₁₁ = 139, C₁₂ = 54.9, C₁₃ = 25.4, C₃₃ = 42.4, C₄₄ = 20.1.", "A polycrystal, by Hill's mean: bulk modulus 49.1 GPa, shear modulus 28.0 GPa, Young's modulus 70.5 GPa, Poisson's ratio 0.26. The crystal is so anisotropic that the mean is only a rough guide, since Reuss's and Voigt's bounds put the bulk modulus between 39.1 and 59.0 GPa."]}, "run_times": {"this_calculation": ["Our DFT code, revPBE+D3 relaxation in a fixed cell for the elastic constants, 5 runs (36 atoms, 48 k-points): from 20 s (4 steps) to 3.0 min (8 steps) on 16 vCPUs, summing to 7.6 min."]}}